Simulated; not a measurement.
{"formula": "Ti2MnRu", "space_group": "Fm-3m", "property": "magnetocrystalline anisotropy and orbital moments", "method": {"name": "r²SCAN with spin–orbit coupling, by second variation with a local stand-in for r²SCAN's exchange–correlation kernel in the spins' response", "program": "dft", "known_error": "We haven't tested its orbital moments against measurements."}, "notes": ["Orbital moments are means over a site's atoms, within atomic spheres, in second variation, and positive where parallel to the atom's spin.", "The finest k-mesh has 729 points, with 44 empty bands and a smearing of 0.1 eV.", "The remaining notes are on the crystal's structure and ground state.", "r²SCAN can give a metal moments that are too large, or that the real one lacks, and can choose the wrong order."], "values": {"anisotropy_constant_MJ_per_m3": null, "spin_magnetisation_T": 0.15, "orbital_moments_μB": {"spins along a": {"Ti": -0.012, "Mn": 0.024, "Ru": 0.013}}}, "structure": {"cell": {"a": 6.071}, "sites": [["Ti", "8c", 0.25, 0.25, 0.25], ["Mn", "4a", 0, 0, 0], ["Ru", "4b", 0.5, 0.5, 0.5]], "relaxed_in": "r²SCAN", "starting_structure": "a calculated one from the Materials Project"}, "ground_state": {"method": "r²SCAN", "program": "dft", "energy_above_hull_meV_per_atom": 27, "magnetic_order": "ferromagnetic"}, "notes_on_the_results": {"notes": ["Spin–orbit coupling is added to the collinear state by second variation. In r²SCAN the spin moments within atomic spheres are Ti −0.52, Mn 1.82, Ru 0.26 μB.", "The crystal and its order are cubic, so to second order in the coupling no direction is favoured. The fourth-order constant that is left isn't calculated. In a metal it is usually some hundredths of a MJ/m³, but can be much more where an atom has a large orbital moment.", "The remaining notes are on the crystal's structure and ground state.", "Another structure of this formula, one from OQMD in space group P4/mmm, lies 24 meV per atom below the crystal."]}, "run_times": {"this_property": ["r²SCAN single point with force-theorem magnetic anisotropy (4 atoms, 9×9×9 k-mesh, spin-polarised): 32 s on 4 vCPUs (Intel Xeon)."]}}